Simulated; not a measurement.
{"property": "migration barrier, by several methods", "host": "ZnTe", "host_structure": "zinc-blende", "defect": "interstitial Cr", "charge": 1, "unpaired_electrons": 5, "definition": "The highest point of the lowest path that was found on which the guest can travel without end in at least one direction, counted from the defect's lowest form (a form is a relaxed local minimum), at a fixed charge and spin. As for diffusion in equilibrium, the path needn't pass through that form, though a guest that starts there has to get out of it first. The guest may take a host atom's site while that atom stays beside it (within 3.3 Å for the lowest form, unless the path has a lower one, and about 4.7 Å on the way, or 0.3 Å more in the larger cell). It leaves out the energy to form the defect, and any trapping at others. That path is r²SCAN's, for travel in all three dimensions. A rough first look in r²SCAN tried the charges +3, +2, +1 and 0. This one was taken as the lowest of those over part of the gap. It needn't be the stable one at a given Fermi level.", "in_every_method": "The structures are r²SCAN's, in fixed supercells on the host's r²SCAN lattice, and the other methods' values are at those. A method shares the doubts of those that it builds on. There is no zero-point, thermal or spin–orbit term, and the two functionals have no added dispersion term. The number of unpaired electrons is held. A charged cell has a uniform background, and no correction, which would nearly cancel in a barrier.", "check_against_measurements": "Only the two functionals were set against measurements of anything like this defect. The search can miss a lower form or path, which no later method would mend, and a measured barrier can include trapping or be along a harder direction.", "methods": [{"method": "r²SCAN", "program": "dft", "how": "Plane-wave PAW DFT, on the host's r²SCAN lattice, with the supercell fixed and all atoms free. Forms were relaxed from many starts and joined by climbing-image elastic bands, in r²SCAN at 420 eV, in 64 sites with 2×2×2 k-points. The search then went on from its low forms and hops in 128 sites with one mean-value k-point. In all it took 49 relaxations and 10 bands in r²SCAN. r²SCAN's barrier is from single points on the deciding structures, at 520 eV with 2×2×2 k-points. Those runs were made earlier, and aren't among the times below.", "known_error": "It missed 10 loosely measured barriers of interstitials, most in nitrides, by 0.43 eV on average (at worst 1.15 too low).", "barrier_eV": 0.31}, {"method": "HSE06", "program": "dft", "how": "r²SCAN's value, plus the change from r²SCAN to HSE06 in self-consistent single points, in 64 sites at 520 eV with 2×2×2 k-points.", "known_error": "With its own structures it did about as well as r²SCAN on those.", "barrier_eV": 0.36}, {"method": "RPA+ on r²SCAN's orbitals", "program": "dft", "how": "r²SCAN's value, plus the change from r²SCAN to exact exchange with random-phase correlation and a local short-range correction, evaluated once on r²SCAN's orbitals. That is for the whole cell of 64 sites at 500 eV, without the cores' correlation, at the one k-point (½, ½, 0).", "known_error": "It wasn't checked on this sort of defect, and was no nearer than r²SCAN to other guests' measured barriers. Another k-point moved its change by up to 0.24 eV in a test with a small gap, and by 0.03 or less in four others.", "barrier_eV": 0.29, "each_run_with_its_scf": ["78.2 minutes on 60 vCPUs, with 40 GiB", "44.2 minutes on 60 vCPUs, with 40 GiB"]}, {"method": "RPA+ on HSE06's orbitals", "program": "dft", "how": "HSE06's value, plus the change from HSE06 to exact exchange with random-phase correlation and a local short-range correction, evaluated once on HSE06's orbitals. That is for the whole cell of 64 sites at 500 eV, without the cores' correlation, at the one k-point (½, ½, 0).", "known_error": "It wasn't checked on this sort of defect, and was no nearer than r²SCAN to other guests' measured barriers. Other k-points moved its change by up to 0.05 eV in five hops in Si and Ge.", "barrier_eV": 0.32, "each_run_with_its_scf": ["98.0 minutes on 60 vCPUs, with 58 GiB", "96.1 minutes on 60 vCPUs, with 58 GiB"]}, {"method": "CCSD(T) embedded in RPA+", "program": "dft", "how": "The value in RPA+ on HSE06's orbitals, plus the change when coupled cluster with singles, doubles and perturbative triples replaces it for a region around the defect, in the same cell and at the same k-point. It keeps about 8 to 11 virtual natural orbitals for each occupied one, with an MP2 correction for more. The rest of the crystal stays in RPA+.", "known_error": "It wasn't checked on this sort of defect, and was no nearer than r²SCAN to other guests' measured barriers. A larger region or more virtual orbitals moved it by up to 0.03 eV in five simple closed-shell hops.", "why_null": "It wasn't run, since a region of whole shells, with all the nearest neighbours of the atoms that change, would have over about 33 occupied orbitals, the limit that was set for these machines' memory.", "barrier_eV": null}], "structures": {"about": "r²SCAN's places in the smaller cell, in Å, of the atoms near the change, at the minimum and then at the saddle, where like atoms are paired by nearness. The saddle needn't lie beside the minimum, so the arrows needn't show a single hop, and an atom's periodic image may be nearer to the guest than the place that is shown.", "unit_cell_ang": [[6.114, 0.0, 0.0], [0.0, 6.114, 0.0], [0.0, 0.0, 6.114]], "supercell_ang": [[0.0, 0.0, 12.228], [12.228, 0.0, 0.0], [0.0, 12.228, 0.0]], "atoms": ["Cr 0.00 0.00 0.00 → -0.89 0.90 -0.89", "Te 0.01 0.00 -3.06 → 0.07 -0.06 -3.20", "Te -3.06 0.01 0.01 → -3.20 -0.06 0.07", "Te 0.01 3.07 0.01 → 0.07 3.21 0.07", "Zn -1.60 -1.60 -1.59 → -1.57 -1.63 -1.57", "Zn 1.61 1.60 -1.59 → 1.64 1.58 -1.57", "Zn -1.58 1.61 1.61 → -1.57 1.58 1.64", "Zn 1.61 -1.60 1.60 → 1.53 -1.51 1.52", "Te 0.01 -3.06 0.00 → 0.00 -3.05 0.00", "Te 0.01 0.00 3.08 → 0.00 0.01 3.06", "Te 3.08 0.01 0.01 → 3.07 0.01 0.00"]}, "run_times": ["r²SCAN single point, in the DFT code, 2 runs (65 atoms): 76 to 82 s each on 16 vCPUs (AMD EPYC).", "HSE06 single point, in the DFT code, 2 runs (65 atoms): 632 to 722 s each on 16 vCPUs (AMD EPYC).", "RPA+ single point on r²SCAN's orbitals, in the DFT code, 2 runs (65 atoms): 2,651 to 4,692 s each on 60 vCPUs (AMD EPYC).", "RPA+ single point on HSE06's orbitals, in the DFT code, 2 runs (65 atoms): 5,770 to 5,884 s each on 60 vCPUs (Intel Xeon)."]}